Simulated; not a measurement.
{"formula": "Sc2Fe3Si", "space_group": "P6_3/mmc", "property": "relaxed structure and formation energy", "method": {"name": "r²SCAN", "program": "dft", "known_error": "On magnetic metals in our tests, it missed measured formation enthalpies by 0.08 eV per atom and volumes by 2% on average."}, "notes": ["A learned potential took the relaxation's first steps, and DFT finished it. No distortion of lower symmetry was looked for, except any that an order of spins or orbitals brings, so the crystal may be unstable against one.", "The hull is built from a list of measured and predicted phases of these elements, in the same method. Most of those were relaxed by a learned potential and then loosely by DFT, which in a few left the potential's cell as it was.", "In our tests the cohesive energies of 22 transition metals missed by 0.4 eV per atom on average, and a compound carries its elements' errors in proportion.", "The formation energy is relative to hcp Sc (ferromagnetic in r²SCAN, unlike the real metal; the moments lower it by about 40 meV per atom), ferromagnetic bcc Fe and diamond Si.", "r²SCAN puts the magnetic metals Cr, Fe and Co too low in energy beside many of their compounds, so one that has been made can seem unstable, most of all where that element is among its competing phases. In our tests, the formation energies of CoSb, Co₂P, Zr₂Co, HfCo₂, FeGe, FeSi and Cr₃Si lay about 0.1 to 0.2 eV per atom above measured ones, but those of Pt's alloys with Cr or Fe (CrPt₃, FePt, FePt₃ and Fe₃Pt) lay about as far below.", "r²SCAN can give a metal moments that are too large, or that the real one lacks, and can choose the wrong order."], "caution": "Some of these results are doubtful; see the notes after them.", "structure": {"cell": {"a": 4.994, "c": 8.052}, "sites": [["Sc", "4f", "1/3", "2/3", 0.0607], ["Fe", "6h", 0.8297, 0.6594, 0.25], ["Si", "2a", 0, 0, 0]], "relaxed_in": "r²SCAN", "before_relaxation": {"source": "a calculated one from the Materials Project", "space_group": "P6_3/mmc", "cell": {"a": 4.989, "c": 7.92}, "sites": [["Sc", "4f", "1/3", "2/3", 0.0625], ["Fe", "6h", 0.8289, 0.6578, 0.25], ["Si", "2a", 0, 0, 0]]}}, "values": {"formation_energy_eV_per_atom": -0.434, "energy_above_hull_meV_per_atom": 0, "cohesive_energy_eV_per_atom": 4.89, "band_gap_eV": 0.0, "states_at_fermi_level_per_eV_per_atom": 0.2, "unenhanced_sommerfeld_coefficient_mJ_per_K2_per_mol_of_atoms": 0.48, "density_g_per_cm3": 5.45, "volume_Å3_per_atom": 14.49, "magnetic_order": "antiferromagnetic", "kind_of_order_is_decided_in_this_method": true, "net_moment_μB_per_formula_unit": 0.0, "dimensions_of_bonding": 3, "is_polar": false, "nearest_neighbours_Å": {"Fe–Fe": 2.44, "Fe–Si": 2.49, "Sc–Fe": 2.87}, "neighbours": {"Sc": "9 Fe (3 at 2.87 and 6 at 2.93 Å), 3 Si at 2.92 Å and 4 Sc (3 at 3.04 and 1 at 3.05 Å)", "Fe": "4 Fe (2 at 2.44 and 2 at 2.55 Å), 2 Si at 2.49 Å and 6 Sc (2 at 2.87 and 4 at 2.93 Å) [icosahedron]", "Si": "6 Fe at 2.49 Å and 6 Sc at 2.92 Å [icosahedron]"}, "lowest_mixture_of_other_formulas": [{"formula": "Sc5Si3", "space_group": "P6_3/mcm", "share_of_atoms": 0.444, "formation_energy_eV_per_atom": -0.81, "structure_is_from": "the Materials Project"}, {"formula": "Fe", "share_of_atoms": 0.287}, {"formula": "Sc6Fe23", "space_group": "Fm-3m", "share_of_atoms": 0.269, "formation_energy_eV_per_atom": -0.105, "structure_is_by_analogy": true}], "energy_above_that_mixture_meV_per_atom": -46}, "notes_on_the_results": {"notes": ["The states at the Fermi level are averaged over about 0.1 eV. Its bands overlap so little that this average may be what gives it most of them, so they and the Sommerfeld coefficient are only rough.", "Learned potentials relaxed some other structures of this formula and put them higher, and DFT didn't calculate them. The nearest is in space group Amm2, and is estimated to lie about 60 meV per atom higher.", "The relaxed crystal is itself among the listed phases, one from the Materials Project, and the Materials Project or the COD lists a sample in its space group.", "It has no gap, as the valence and conduction bands overlap, by at least 0.16 eV."]}, "run_times": {"relaxation_and_ground_state": ["r²SCAN single point, 8 runs (12 atoms): from 5 s (320 k-points, light settings) to 40 s (320 k-points, spin-polarised, light settings) on 4 vCPUs (AMD EPYC), summing to 2.9 min.", "r²SCAN single point, 16 runs (spin-polarised): from 11 s (24 atoms, 192 k-points, light settings) to 2.0 min (12 atoms, 320 k-points, light settings) on 16 vCPUs, summing to 10 min.", "r²SCAN relaxation, 3 runs (12 atoms, 320 k-points, spin-polarised): from 28 s (6 steps) to 3.3 min (7 steps) on 16 vCPUs (AMD EPYC), summing to 5.1 min.", "r²SCAN single point with band energies, 3 runs (12 atoms, 600 k-points, spin-polarised): from 47 s (bands at 125 k-points) to 78 s (bands at 359 k-points) on 16 vCPUs (AMD EPYC), summing to 2.9 min.", "Together these used 5.1 vCPU-hours."]}}